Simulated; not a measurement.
{"formula": "MgSiTeO6", "space_group": "P-31c", "property": "electric field gradients and quadrupole couplings", "method": {"name": "r²SCAN", "program": "dft", "known_error": "In our tests on 74 crystals, 83 quadrupole couplings of various elements lay typically 10% from the measured ones, and within 25% four times in five, though small ones can be far off."}, "notes": ["The gradients are for atoms at rest. Vzz is the tensor's principal value of largest size. A coupling is the size of eQVzz/h, for the isotope's tabulated quadrupole moment Q (Stone, IAEA, INDC(NDS)-0833, 2021).", "Spin–orbit coupling is left out, which can move the gradients at and beside Te. In our tests it moved some heavy elements' by next to nothing, and Bi's in Bi₂Se₃ by over half.", "The remaining notes are on the crystal's structure and ground state.", "The gap in r²SCAN is typically 20 to 30% too narrow, by our tests."], "caution": "Some of these results are doubtful; see the notes after them.", "structure": {"cell": {"a": 4.851, "c": 9.052}, "sites": [["Mg", "2b", 0, 0, 0], ["Si", "2c", "1/3", "2/3", 0.25], ["Te", "2d", "2/3", "1/3", 0.25], ["O", "12i", 0.0199, 0.3707, 0.1381]], "relaxed_in": "r²SCAN", "starting_structure": "a calculated one from the Alexandria database"}, "values": {"sites": {"Mg": {"Vzz_1e21_V_per_m2": -0.22, "asymmetry": 0.0, "Vzz_axis": "along c", "isotope": "25Mg", "quadrupole_coupling_size_MHz": 1.08, "highest_NQR_line_MHz": 0.324}, "Si": {"Vzz_1e21_V_per_m2": 0.53, "asymmetry": 0.0}, "Te": {"Vzz_1e21_V_per_m2": 4.55, "asymmetry": 0.0}, "O": {"Vzz_1e21_V_per_m2": -10.4, "asymmetry": 0.9, "isotope": "17O", "quadrupole_coupling_size_MHz": 6.46, "highest_NQR_line_MHz": 1.74}}}, "ground_state": {"method": "r²SCAN", "program": "dft", "energy_above_hull_meV_per_atom": 49, "magnetic_order": "none"}, "notes_on_the_results": {"notes": ["Where the asymmetry is near 1, Vzz's sign and axis say little."]}, "run_times": {"this_property": ["r²SCAN single point with electric field gradients (18 atoms, 256 k-points): 8 s on 4 vCPUs (AMD EPYC)."]}}